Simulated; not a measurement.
{"formula": "Sr(O2)Br2", "space_group": "C2/m", "property": "band gap", "method": {"name": "HSE06, without phonons or spin–orbit coupling", "program": "dft", "known_error": "We have no test on such magnets, and in our tests on 44 magnetic insulators of 3d metals HSE06 missed the measured gap by 0.7 eV on average."}, "notes": ["Whether the gap is direct is judged in the zone of the magnetic cell, which is twice as large as the crystal's primitive cell and folds its bands.", "The remaining notes are on the crystal's structure and ground state.", "r²SCAN+rVV10 can choose the wrong magnetic order, or give one to a crystal that really has none."], "values": {"band_gap_eV": 4.68, "gap_type": "indirect, but nearly direct", "least_direct_gap_eV": 4.7, "sizes_of_the_largest_moments_within_atomic_spheres_μB": {"O": 0.56}}, "structure": {"cell": {"a": 7.833, "b": 4.558, "c": 8.476, "beta": 98.61}, "sites": [["Sr", "2a", 0, 0, 0], ["Br", "4i", 0.3641, 0, 0.1862], ["O", "4i", 0.0687, 0, 0.476]], "relaxed_in": "r²SCAN+rVV10", "starting_structure": "a calculated one from the Alexandria database"}, "ground_state": {"method": "r²SCAN+rVV10", "program": "dft", "energy_above_hull_meV_per_atom": 49, "band_gap_eV": 3.22, "magnetic_order": "antiferromagnetic"}, "run_times": {"this_property": ["HSE06 single point with band energies (10 atoms, 16 k-points, bands at 4 k-points, spin-polarised): 14 s on 16 vCPUs (Intel Xeon)."]}}